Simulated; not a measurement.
{"formula": "Rb2PaI2Br4", "space_group": "I4/mmm", "property": "magnetic ordering temperature, exchange couplings and magnons", "method": {"name": "r²SCAN+rVV10 fit to collinear orders' energies, with a classical Monte Carlo", "program": "The DFT code and UppASD 6.0.2", "known_error": "Our tests had too few crystals with such spins to give its error."}, "notes": ["These values belong to the calculated collinear order, which may well not be the real one, and another order would have others.", "The couplings are from the energies of collinear orders, with the relaxed crystal held. 10 runs were made, in cells of up to 36 atoms. The k-meshes have 9 to 18 points.", "The Curie–Weiss temperature is much rougher than an ordering temperature, and can have the wrong sign where couplings compete.", "With the same couplings, quantum spins S would have mean-field and Curie–Weiss temperatures (S + 1)/S times as large as these classical ones.", "The remaining notes are on the crystal's structure and ground state.", "Few compounds of Pa have been made, so a missing competing phase is likelier than usual.", "A partly filled 5f shell has several states in r²SCAN, and a calculation can end in one that is up to 0.1 eV per atom above the lowest, with another gap and another ranking of the magnetic orders.", "r²SCAN puts the filled 5f levels of protactinium too high and the empty ones too low, so the real gap may be much wider than r²SCAN's, as it was by 1.5 to 2 eV in our tests of three dioxides.", "With spin–orbit coupling a gap in r²SCAN+rVV10 is usually too narrow, so it needn't be nearer the real one than the gap without.", "r²SCAN+rVV10 can choose the wrong magnetic order, or give one to a crystal that really has none."], "caution": "Some of these results are doubtful; see the notes after them.", "structure": {"cell": {"a": 7.773, "c": 11.677}, "sites": [["Rb", "4d", 0, 0.5, 0.25], ["Pa", "2a", 0, 0, 0], ["I", "4e", 0, 0, 0.2605], ["Br", "8h", 0.2525, 0.2525, 0]], "relaxed_in": "r²SCAN+rVV10", "starting_structure": "a calculated one from the Alexandria database"}, "values": {"neel_temperature_K": null}, "ground_state": {"method": "r²SCAN+rVV10", "program": "dft", "energy_above_hull_meV_per_atom": 15, "magnetic_order": "antiferromagnetic", "kind_of_order_is_decided_in_this_method": false}, "notes_on_the_results": {"notes": ["Because of the f moments of Pa, none of the figures below is given as a value.", "They are fitted to E = −Σ J e·e over pairs of unit vectors, so a positive J favours parallel spins. There are 2 couplings, out to 8.0 Å, which take in those of longer bonds. The fit misses the energies by 0.00 meV per spin, where those energies span 0.43 meV per spin. The spins are Pa 1.0 μB, by the orders' net moments. Spin–orbit coupling is left out, and the functional describes the f moments of Pa badly, so what follows may be far from the truth.", "The chief couplings in meV, each with the first atom's number of such neighbours and how their spins lie: Pa–Pa −0.03 (4 at 7.77 Å, parallel), −0.05 (8 at 8.02 Å, opposed).", "All of one atom's couplings add up to: Pa +0.31 meV. In such a sum each counts as positive where it favours this order. In the model, parallel spins lie 0.43 meV per spin above this order, with the structure held.", "In the model this order is stable against every small turn, so no spiral, canting or other order lies lower.", "In a classical Monte Carlo (UppASD) it orders at 0.83 K, against 1.2 K in mean field. The order's stiffness depends on distant couplings, which stand in for all longer ones, so the Monte Carlo's figure is rough. The Curie–Weiss temperature is −2.1 K for these classical spins.", "Magnons, by UppASD's linear spin-wave theory without anisotropy: their band is 0.86 meV wide, and long waves travel at 0.76 km/s in the fastest direction and 0.34 in the slowest. But the long waves depend too much on distant couplings for that to be given as a value.", "The remaining notes are on the crystal's structure and ground state.", "The ground state's moments on protactinium are the spins alone, without the orbital moments that spin–orbit coupling brings. The real moments on protactinium, and their order, may be quite different, or they may vanish.", "The magnetic order is undecided, since the lowest states are too close to rank with confidence. The spins lie 7.8 Å or more apart and hardly couple, so they would be paramagnetic at all but the lowest temperatures.", "The gap depends on the order: in r²SCAN+rVV10 and on the same k-points, another state, with a net moment of 1.0 μB per formula unit, has a gap that is 0.08 eV narrower."]}, "run_times": {"this_property": ["r²SCAN+rVV10 single point, 4 runs (18 atoms, spin-polarised): from 34 s to 44 s (both of those: 18 k-points) on 4 vCPUs (Intel Xeon), summing to 2.6 min.", "r²SCAN+rVV10 single point, 6 runs (spin-polarised): from 11 s (18 atoms, 15 k-points) to 36 s (36 atoms, 12 k-points) on 16 vCPUs (Intel Xeon), summing to 2.2 min.", "UppASD, classical Heisenberg Monte Carlo temperature scan with the model's ground state and spin waves (2 spins and 12 couplings per cell, supercells of some thousands of spins): 20 s on 16 vCPUs (AMD EPYC).", "Together these used 52 vCPU-minutes."]}}